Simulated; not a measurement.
{"formula": "NbV5Sb2", "space_group": "P-4m2", "property": "electric field gradients and quadrupole couplings", "method": {"name": "r²SCAN", "program": "dft", "known_error": "In our tests on 74 crystals, 83 quadrupole couplings of various elements lay typically 10% from the measured ones, and within 25% four times in five, though small ones can be far off."}, "notes": ["The gradients are for atoms at rest. Vzz is the tensor's principal value of largest size. A coupling is the size of eQVzz/h, for the isotope's tabulated quadrupole moment Q (Stone, IAEA, INDC(NDS)-0833, 2021). A site's number counts its element's sites in the structure's order.", "Spin–orbit coupling is left out, which can move the gradients at and beside Sb. In our tests it moved some heavy elements' by next to nothing, and Bi's in Bi₂Se₃ by over half."], "caution": "Some of these results are doubtful; see the notes after them.", "values": {"sites": {"Nb": {"Vzz_1e21_V_per_m2": 3.21, "asymmetry": 0.0, "isotope": "93Nb", "quadrupole_coupling_size_MHz": 24.9, "highest_NQR_line_MHz": 4.14}, "V1": {"Vzz_1e21_V_per_m2": -1.87, "asymmetry": 0.0, "isotope": "51V", "quadrupole_coupling_size_MHz": 2.35, "highest_NQR_line_MHz": 0.503}, "V2": {"Vzz_1e21_V_per_m2": -2.16, "asymmetry": 0.43, "isotope": "51V", "quadrupole_coupling_size_MHz": 2.72, "highest_NQR_line_MHz": 0.572}, "Sb": {"Vzz_1e21_V_per_m2": -3.32, "asymmetry": 0.15, "Vzz_axis": "at right angles to c", "isotope": "121Sb", "quadrupole_coupling_size_MHz": 43.6, "highest_NQR_line_MHz": 13.0}}}, "structure": {"cell": {"a": 4.969, "c": 5.001}, "sites": [["Nb", "1a", 0, 0, 0], ["V", "1d", 0, 0, 0.5], ["V", "4k", 0.2501, 0.5, 0.2405], ["Sb", "2g", 0, 0.5, 0.7342]], "relaxed_in": "r²SCAN", "starting_structure": "a calculated one from the Open Quantum Materials Database"}, "ground_state": {"method": "r²SCAN", "program": "dft", "energy_above_hull_meV_per_atom": 35, "magnetic_order": "none"}, "notes_on_the_results": {"notes": ["By Löwdin's projections, Sb's p orbital along the axis of Vzz holds 1.24 electrons, and the two across it 1.25 each on average. These counts move charge from anions to cations, so they compare only between sites with like neighbours, and to about 0.03 electron. In our tests an imbalance of under 0.2 electron followed the gradient poorly.", "At Nb, V1 and V2, a coarser mesh of k-points may change the gradient by up to a quarter, or by 0.04 × 10²¹ V/m² where it is small."]}, "run_times": {"this_property": ["r²SCAN single point with electric field gradients (8 atoms, 3,136 k-points): 24 s on 16 vCPUs (AMD EPYC).", "r²SCAN single point with electric field gradients (8 atoms, 1,458 k-points): 46 s on 4 vCPUs (AMD EPYC).", "r²SCAN single point (8 atoms, 686 k-points): 23 s on 4 vCPUs (AMD EPYC).", "Together these used 11 vCPU-minutes."]}}